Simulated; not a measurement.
{"formula": "Ni2ZrSn", "space_group": "Fm-3m", "property": "sound speeds, the Debye temperature, and rough estimates of the thermal conductivity", "method": {"name": "Christoffel's equation for sound, starting from the crystal as relaxed in rev-vdW-DF2", "program": "VASP 6.6.1", "run_in": "rev-vdW-DF2", "by_quantity": ["Debye temperature, longitudinal speed of sound, transverse speed of sound: rev-vdW-DF2, from the elastic constants"], "in_general": "The elastic constants, from strained cells in the ground state's own method, give the speeds and the Debye temperature. Cahill's model gives the conductivity of a glass, and Slack's formula a rough one for the crystal, with no scattering calculated and the anharmonicity guessed from Poisson's ratio. In our test on 51 measured crystals, with r²SCAN's elastic constants, Slack's was typically off by a factor of 2.6, either way. The ground state's own program gives the stresses. Our own scripts fit the elastic constants to them, and apply the published formulas."}, "values": {"longitudinal_sound_speed_of_a_polycrystal_in_km/s": 4.99, "shear_sound_speed_of_a_polycrystal_in_km/s": 2.34, "Debye_mean_of_the_sound_speeds_in_km/s": 2.6, "highest_sound_speed_in_any_direction_in_km/s": 5.34, "lowest_sound_speed_in_any_direction_in_km/s": 1.74, "acoustic_impedance_of_a_polycrystal_in_MRayl": 43.9, "Debye_temperature_from_the_elastic_constants_in_K": 311, "least_lattice_thermal_conductivity_at_300_K_by_Cahill's_model_in_W/(m_K)": 0.79, "lattice_thermal_conductivity_at_300_K_by_Slack's_formula_in_W/(m_K)": null}, "structure": {"cell": {"a": 6.277}, "sites": [["Ni", "8c", 0.25, 0.25, 0.25], ["Zr", "4a", 0, 0, 0], ["Sn", "4b", 0.5, 0.5, 0.5]], "relaxed_in": "rev-vdW-DF2", "starting_structure": "a measured one from the Crystallography Open Database"}, "notes_on_the_results": {"notes": ["Sound, from the elastic constants by VASP's rev-vdW-DF2: in a polycrystal 4.99 km/s lengthwise and 2.34 in shear, from a bulk modulus of 155 GPa, a shear modulus of 48.2 GPa and a density of 8.79 g/cm³. Its acoustic impedance is 43.9 MRayl.", "The three waves' speeds in km/s are 4.66, 2.85 and 2.85 along a. Over all directions they range from 1.74 to 5.34.", "Debye temperature: 311 K, from a mean speed of 2.60 km/s, which is over the single crystal's directions and weights the slowest waves most.", "Cahill's model gives 0.79 W/(m K) at 300 K for the conductivity that its lattice would have as a glass, which is roughly the least that it could have.", "In rev-vdW-DF2 it is a metal, whose electrons carry and scatter heat, so Slack's estimate is left out."]}, "run_times": {"this_calculation": ["The learned potential PET-OMat, finite-difference Hessian to precondition DFT's relaxation, 2 runs (4 atoms): 10 to 11 s each on 4 vCPUs (Intel Xeon).", "VASP, rev-vdW-DF2 relaxation in a fixed cell for the elastic constants, 2 runs (4 atoms, 17×17×17 k-mesh, 2 steps): 8.9 to 9.1 min each on 16 vCPUs.", "Together these used 4.8 vCPU-hours."]}}